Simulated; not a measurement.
{"formula": "Al4SiC4", "space_group": "P6_3mc", "property": "core-level binding energy in X-ray photoemission", "of": {"line": "C 1s"}, "method": {"name": "HSE06 without the valence electrons' spin–orbit coupling, with a core electron taken out of one atom in a supercell of 162 atoms, and the valence electrons relaxed (ΔSCF)", "program": "dft", "known_error": "In our tests without moments, this calculation in HSE06 missed 25 measured lines of B to Ti by 0.45 eV on average, mostly on the low side."}, "notes": ["The hole leaves the supercell charged. The DFT code adds 0.17 eV for its periodic images, with the electrons' permittivity of 6.8 to 7.8 that it gives in r²SCAN.", "Counted from the valence band's top, an energy tells as much of that top as of the atom's charge, and a spectrum that is counted from the Fermi level would lie higher.", "The sites of C are numbered as the structure lists them, and a value without a site is the mean over its atoms.", "The energies are the calculation's own, with no measured line to set their scale. In the supercell, the DFT code's search for a lower state of the electrons was off. Satellites, vibrations and surfaces are left out.", "The remaining notes are on the crystal's structure and ground state.", "The gap in r²SCAN is typically 20 to 30% too narrow, by our tests."], "caution": "The crystal's structure or ground state is in some doubt; see the notes after the results.", "values": {"binding_energy_from_the_valence_band_top_eV": 280.84, "binding_energy_from_the_valence_band_top_by_site_eV": {"C1": 280.05, "C2": 281.89, "C3": 281.39, "C4": 280.02}, "counted_from": "the valence band's top"}, "structure": {"cell": {"a": 3.276, "c": 21.689}, "sites": [["Al", "2a", 0, 0, 0], ["Al", "2b", "1/3", "2/3", 0.0849], ["Al", "2b", "1/3", "2/3", 0.3035], ["Al", "2b", "1/3", "2/3", 0.8956], ["Si", "2a", 0, 0, 0.1858], ["C", "2a", 0, 0, 0.1], ["C", "2a", 0, 0, 0.3488], ["C", "2b", "1/3", "2/3", 0.2132], ["C", "2b", "1/3", "2/3", 0.9836]], "relaxed_in": "r²SCAN", "starting_structure": "a measured one from the Crystallography Open Database"}, "ground_state": {"method": "r²SCAN", "program": "dft", "energy_above_hull_meV_per_atom": 51, "magnetic_order": "none"}, "notes_on_the_results": {"notes": ["The same calculation in plain r²SCAN gives a mean of 281.55 eV. Part of that difference is the core's own, and alike in all of the element's crystals.", "The remaining notes are on the crystal's structure and ground state.", "Learned potentials relaxed some other structures of this formula and put them higher, and DFT didn't calculate them, so one may still be lower."]}, "run_times": {"this_property": ["HSE06 single point (18 atoms, 81 k-points): 13 s on 16 vCPUs (AMD EPYC).", "r²SCAN DFPT permittivity and Born charges with their ground state (18 atoms, 162 k-points, 162-point k-mesh for the density and further k-points of its own for the field's response): 13 s on 16 vCPUs (AMD EPYC).", "pydefect, image-charge correction: 2 s on 4 vCPUs (Intel Xeon).", "HSE06 ΔSCF core-level binding energy from a ground state and a spin-polarised core-hole run, 4 runs (162 atoms, 9 k-points): 28 to 46 min each on 32 vCPUs, summing to 2.6 h.", "r²SCAN single point (18 atoms, 81 k-points): 9 s on 4 vCPUs (AMD EPYC).", "r²SCAN ΔSCF core-level binding energy from a ground state and a spin-polarised core-hole run, 4 runs (162 atoms, 9 k-points): 1.9 to 2.6 min each on 16 vCPUs (AMD EPYC), summing to 9.4 min.", "Together these used 85 vCPU-hours."]}}